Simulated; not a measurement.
{"formula": "Cu2GaAlSe2S2", "space_group": "C2", "property": "point defect", "of": {"defect": "interstitial H"}, "method": {"name": "HSE06 supercell at one k-point, with the atoms held where r²SCAN left them after a search in PBEsol, and corrected for its size", "program": "VASP 6.6.1, with our DFT code for the band gap and the permittivities, and pydefect 0.10.1 for the correction", "known_error": "Hydrogen's levels were 0.09 eV from measured ones on average in eight semiconductors."}, "notes": ["Charges from +1 to −1 were calculated, in a supercell of 48 atoms whose images lie 10.2 Å apart. There, at one mean-value k-point, away from Γ, VASP relaxed twelve defect structures with PBEsol, and then, with r²SCAN, the best at each charge that the defect held. A relaxation stops, often at its first step in the second functional, once it is predicted to gain under 4 meV more in the first or 8 meV in the second, and that gain is counted. One that runs out of steps may have up to 50 meV left. The size correction (after Kumagai and Oba) uses a static permittivity of 9.2 to 9.9 by axis.", "Only its likeliest places were calculated, so a lower one may have been missed. Only the nearest neighbours are listed, so longer bonds may be left out.", "The remaining notes are on the crystal's structure and ground state.", "r²SCAN puts Cu's and Ag's filled d levels too high, so such a compound's gap is typically 0.6 to 1.1 eV too narrow, and can close."], "values": {"host_band_gap_eV": 2.17, "stable_charges": [1, -1], "transition_levels": [{"charges": "+1/-1", "above_valence_band_eV": 1.12, "below_conduction_band_eV": 1.05}]}, "structure": {"cell": {"a": 7.705, "b": 10.788, "c": 5.462, "beta": 135.1}, "sites": [["Cu", "2a", 0, 0, 0], ["Cu", "2b", 0, 0.2795, 0.5], ["Ga", "2a", 0, 0.5131, 0], ["Al", "2b", 0, 0.7711, 0.5], ["Se", "4c", 0.2442, 0.1417, 0.9971], ["S", "4c", 0.249, 0.8897, 0.5072]], "relaxed_in": "r²SCAN", "starting_structure": "a calculated one from the Materials Project"}, "ground_state": {"method": "r²SCAN", "program": "our DFT code", "energy_above_hull_meV_per_atom": 30, "magnetic_order": "none"}, "notes_on_the_results": {"notes": ["VASP then ran HSE06 on three of the defect's structures and on the perfect cell, with the atoms held. Those are the states that were stable in r²SCAN or might become so, and the hybrid hasn't tested any other charge. The valence-band top is the perfect cell's highest level, moved by r²SCAN's step from its k-point to the true top, and the gap of 2.2 eV is HSE06's by our DFT code.", "As the Fermi level rises through the gap, the defect's charge goes from +1 to −1. (+1/−1) lies 1.12 eV above the valence-band top and 1.05 eV below the conduction-band bottom. It takes more than one electron at once (negative U), and there the charge 0 lies 0.20 eV higher.", "Counting from the valence-band top, the study from r²SCAN's energies, in the same gap, has (+1/0) at 1.05 eV; (0/−1) at 1.16 eV.", "At a charge of +1, it has 1 S at 1.40 Å, and one Cu atom has moved 0.7 Å away from it. At a charge of −1, it has 1 Al at 1.72 Å and 1 Ga at 1.78 Å."]}, "run_times": {"this_property": ["Our DFT code, r²SCAN single point (8 atoms, 75 k-points): 11 s on 4 vCPUs (Intel Xeon 6975P-C).", "Our DFT code, HSE06 single point with band energies (8 atoms, 112 k-points, bands at 3 k-points): 2.0 min on 16 vCPUs (AMD EPYC).", "Our DFT code, r²SCAN single point with band energies (8 atoms, 128 k-points, bands at 4 k-points): 14 s on 4 vCPUs (AMD EPYC).", "Our DFT code, r²SCAN DFPT Γ-point phonons, permittivity and Born charges with their ground state (8 atoms, 128 k-points, further k-points of its own for the field's response): 93 s on 16 vCPUs (AMD EPYC).", "pydefect, finite-size charge corrections, 14 runs: 2 to 3 s each on 4 vCPUs (AMD EPYC), summing to 38 s.", "Its runs, timed or not, include those on the perfect crystal, and the semilocal search for the defect's structures."]}}